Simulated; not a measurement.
{"property": "adsorption energy", "adsorbate": "NO", "adsorbate_name": "nitric oxide", "adsorbate_formula": "NO", "surface": "bare TiN(100)", "series": ["Adsorption of light diatomic gases on bare TiN(100), changing the molecule", "Adsorption of NO on the metals, nitrides and oxides that meet in selective deposition, changing the surface"], "definition": "The energy of the slab with one adsorbate, less those of the relaxed clean slab and the free adsorbate, so that a negative one means binding. It has no zero-point, thermal or spin–orbit term.", "method": "Plane-wave PAW DFT, with a dipole correction and Gaussian smearing of 0.2 eV, extrapolated to none. r²SCAN+rVV10 relaxed the slabs at a cutoff of 570 eV with a shifted 2×2 mesh, and their energies are single points with a Γ-centred 3×3 mesh. rev-vdW-DF2, vdW-DF2 and RPBE each relaxed the lowest structure and its references again, with no search of its own (so a looser form may be lower in it) and with the slab scaled to its own lattice, at 510 eV (570 for vdW-DF2). The free adsorbate is in a box, at Γ with 0.01 eV of smearing. The DFT code's cutoffs are the middle of a smooth edge, and its single points have its search for lower electronic states. The slab's runs have no spin, and that with the adsorbate was tested for a magnetic state.", "slab": "The slab was cut from the bulk crystal, with 4 atomic layers. The lowest 2 are held at the bulk's places. Its cell has 52 Ti and 52 N, and one adsorbate on one side, which is 0.86 per nm².", "search": "The learned potential PET-MAD with D3 and another learned potential proposed poses from 208 starts and 24 further moves. DFT took a few steps in 9 trials, and went on to relax 2. The search was for the whole molecule, and didn't look for its reactions, whose products may lie much lower. Starts were put in contact, so a barrier may lie between the gas and a structure here.", "known_errors": "Against 5 measured energies of small molecules on RuO₂, IrO₂ and TiN, r²SCAN+rVV10 failed our check. It missed them by 0.47 eV on average (41% of their mean), mostly binding too strongly. The other methods' errors in the energies were 31% in rev-vdW-DF2, 17% in vdW-DF2 and 36% in RPBE. Against the RPA on its own structures, on Cu, Ru, Mo and TiN, r²SCAN+rVV10 bound molecules more strongly by 0.42 eV on average (44%, in 38 cases), and atoms and radicals by 0.45 eV (12%, in 17). rev-vdW-DF2 did so by 21% and 13%. In 70 random cases, two searches that were at least as thorough as this one differed by over 0.05 eV in five (by up to 1.2 eV, or about 50%), and in a sixth only one of them found a minimum with the molecule whole. So a lower structure is missed in a few per cent or more. In 25 cases, 1.3 to 2 times the area moved the energy by 0.02 eV on average (1%), and 0.19 at most. On ten metallic faces two more held layers moved CO's and O's energies by 0.06 eV on average (2%), and by 0.13 at most. ", "adsorption_energy_eV": {"r²SCAN+rVV10": -2.12, "rev-vdW-DF2": -1.92, "vdW-DF2": -1.98, "RPBE": -1.29}, "agreement": "The 4 functionals agree on the sign. They span 0.83 eV, or 39% of r²SCAN+rVV10's value.", "log10_of_the_desorption_rate_per_s": {"about": "Only an estimate, which takes the binding energy for the barrier. Its prefactor of 1e15 per second is assumed, and could be off by two or three powers of ten. Each 0.1 eV of error in the energy is about another, and r²SCAN+rVV10 mostly binds too strongly, so the true rate is probably higher, and may lie outside the range. A reaction may come first.", "150 °C": {"r²SCAN+rVV10": -10, "range_over_the_functionals": [-10, 0]}, "300 °C": {"r²SCAN+rVV10": -4, "range_over_the_functionals": [-4, 4]}}, "in_r²SCAN+rVV10": {"geometry": {"about": "A bond here is a distance within 0.4 Å of the sum of two covalent radii, or 0.3 Å with H.", "binding": "Its N is bonded to 1 Ti of the surface; its O is bonded to 1 Ti of the surface.", "bonds_to_the_surface": {"adsorbate N to surface Ti (which had 5 N among its neighbours)": {"ang": [1.82], "bond_index_ICOBI": [1.41]}, "adsorbate O to surface Ti (which had 5 N among its neighbours)": {"ang": [1.95], "bond_index_ICOBI": [0.72]}}, "height_of_its_lowest_N_over_the_outermost_N_and_Ti_ang": 1.83, "its_most_changed_bonds_free_and_adsorbed_ang": {"N–O": [[1.146, 1.319]]}, "largest_move_in_the_slab_but_for_H_ang": {"Ti": 0.35}, "shortest_distance_to_its_periodic_images_ang": 9.72}, "parts_of_the_energy_eV": {"straining_the_slab": 1.68, "straining_the_adsorbate": 1.06, "joining_the_two_in_those_shapes": -4.86}, "rVV10's_term_within_the_whole_eV": -0.14, "bader_charges_e": {"net_on_the_adsorbate's_atoms": -1.13, "at_its_closest_bonds_before_and_after": {"adsorbate N": [0.45, -0.44], "adsorbate O": [-0.45, -0.69], "surface Ti (which had 5 N among its neighbours)": [1.84, 1.87]}}, "dipole_of_the_free_adsorbate_debye": 0.18, "work_function_clean_and_covered_eV": [2.78, 3.6], "d_band_centre_of_the_clean_site_from_the_fermi_level_eV": {"Ti": 0.83}, "moments_muB": {"free_adsorbate": 1.0, "clean_slab": 0.0, "slab_with_the_adsorbate": 0.0, "of_which_on_the_adsorbate_by_hirshfeld": 0.0}, "vibrations": {"about": "Harmonic and unscaled. The slab is fixed but for atoms bonded to the adsorbate (unless 6.5 or more times as heavy as their partner), so some modes are partly the slab's. The zero-point change is with all of it fixed. The adsorbed list has only modes with over 12% of their kinetic energy on the adsorbate. Modes against the surface are rough, and those under 100 cm⁻¹ aren't listed.", "free_per_cm": [1957], "adsorbed_per_cm": [1066, 582, 431, 421, 369, 275, 198, 157, 154, 125], "change_of_zero_point_energy_on_adsorption_eV": 0.05}, "other_relaxed_structures": [{"binding": "Its N is bonded to 1 Ti of the surface.", "closest_bonds": ["adsorbate N to surface Ti (which had 5 N among its neighbours), 1.88 Å"], "moment_muB": 0.76, "energy_from_the_same_zero_eV": -1.82}], "structure": {"about": "In Å, from the slab's nearest atom, with z along the outward normal.", "cell_ang": [[10.77, 0.0, 0.0], [0.0, 10.77, 0.0], [0.0, 0.0, 23.0]], "adsorbate": ["N 0.78 -0.52 1.56", "O 1.86 -1.24 1.80"], "nearest_atoms_of_the_slab": ["Ti 0.00 0.00 0.00", "Ti 2.40 -1.60 -0.04", "N 0.34 -2.12 -0.34", "N 2.09 0.50 -0.34", "N 4.50 -1.20 -0.20", "N 2.84 -3.69 -0.20", "N -0.46 2.13 -0.21", "N -2.14 -0.39 -0.21", "Ti 1.61 2.54 -0.35", "Ti -1.73 -2.46 -0.35", "Ti 4.10 0.86 -0.35", "Ti 0.78 -4.12 -0.36"]}}, "as_the_other_functionals_relaxed_it": {"rev-vdW-DF2": {"lattice_longer_by_percent": 0.1, "bond_from_its_N_to_Ti_ang": 1.86}, "vdW-DF2": {"lattice_longer_by_percent": 2.5, "bond_from_its_N_to_Ti_ang": 1.86}, "RPBE": {"lattice_longer_by_percent": 1.2, "bond_from_its_N_to_Ti_ang": 1.86}}, "orbital_levels_from_the_vacuum_eV": {"about": "An empty level within 1.2 eV of the vacuum is left out.", "r²SCAN+rVV10": {"free_adsorbate": {"highest_filled": -4.91, "lowest_empty": -3.91}}}, "runs_below": "They are those on the slab with its adsorbate, and any that ran out of memory. The references' had like inputs, and are left out with their warnings. The first steps were stopped after six on purpose, which the DFT code can call a failure.", "run_times": ["relaxations with a learned potential, and not DFT (106 atoms): 18 s on one shared H100.", "search for poses with the learned potential PET-MAD-S 1.6.0 and D3 (106 atoms): 372 s on 16 vCPUs (Intel Xeon).", "r²SCAN+rVV10 first steps from several poses in the DFT code, 3 runs (106 atoms): 361 to 1,501 s each on 8 vCPUs (AMD EPYC).", "r²SCAN+rVV10 forces at displaced structures, for vibrations, in the DFT code (106 atoms): 1,864 s on 8 vCPUs (AMD EPYC).", "r²SCAN+rVV10 single point, 2 runs (106 atoms): 638 to 1,266 s each on 16 vCPUs (AMD EPYC).", "rev-vdW-DF2 relaxation (106 atoms): 268 s on 8 vCPUs (AMD EPYC).", "rev-vdW-DF2 single point (106 atoms): 107 s on 8 vCPUs (AMD EPYC).", "vdW-DF2 relaxation (106 atoms): 176 s on 8 vCPUs (AMD EPYC).", "vdW-DF2 single point (106 atoms): 177 s on 8 vCPUs (AMD EPYC).", "RPBE relaxation (106 atoms): 191 s on 8 vCPUs (AMD EPYC).", "RPBE single point (106 atoms): 161 s on 8 vCPUs (AMD EPYC)."]}